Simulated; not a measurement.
{"formula": "Cs5Np2F12", "space_group": "P-1", "property": "Mössbauer parameters", "of": {"nucleus": "237Np"}, "method": {"name": "r²SCAN", "program": "dft", "known_error": "In our tests its isomer shifts missed 6 measured ones by 6 mm/s on average, of a range of 92."}, "notes": ["The parameters are for atoms at rest. They are calculated with harder PAW data than usual. Velocities are for the γ ray of 59.54 keV. They are calculated without the U, on the structure and in the magnetic order that r²SCAN+U gave. The coupling is eQVzz, for the ground level's tabulated quadrupole moment Q of +3886 mb (Stone, IAEA, INDC(NDS)-0833, 2021).", "The isomer shift is against NpAl₂, from the density at the nucleus by a straight line that is fitted to the measured shifts of 6 sites. So few sites, of which only one is in a metal, make the known error itself unsure. The one of Np(VI) was missed by 16 mm/s when it was left out of the fit. We haven't compared this nucleus's calculated couplings with measured ones.", "Spin–orbit coupling is left out, which can move the gradients at and beside Np. In our tests it moved some heavy elements' by next to nothing, and Bi's in Bi₂Se₃ by over half.", "The gradients are those of the magnetic state, whose order, uneven filling of the orbitals or slight distortion can give a site a gradient or an asymmetry that the structure's symmetry forbids.", "The remaining notes are on the crystal's structure and ground state.", "The ground state's moments on neptunium are the spins alone, without the orbital moments that spin–orbit coupling brings. The real moments on neptunium, and their order, may be quite different, or they may vanish.", "r²SCAN+U can choose the wrong magnetic order, or give one to a crystal that really has none."], "caution": "The crystal's structure or ground state is in some doubt; see the notes after the results.", "values": {"sites": {"Np": {"isomer_shift_mm_per_s": 15, "quadrupole_coupling_mm_per_s": null}}}, "structure": {"cell": {"a": 7.892, "b": 8.186, "c": 8.192, "alpha": 119.64, "beta": 108.49, "gamma": 94.22}, "sites": [["Cs", "1a", 0, 0, 0], ["Cs", "2i", 0.0384, 0.6277, 0.3051], ["Cs", "2i", 0.446, 0.2419, 0.4846], ["Np", "2i", 0.4963, 0.7507, 0.0019], ["F", "2i", 0.2722, 0.7508, 0.1275], ["F", "2i", 0.2933, 0.6192, 0.6667], ["F", "2i", 0.2966, 0.3619, 0.1507], ["F", "2i", 0.3152, 0.0187, 0.6624], ["F", "2i", 0.3545, 0.4065, 0.8377], ["F", "2i", 0.3609, 0.0114, 0.0379]], "relaxed_in": "r²SCAN+U (U = 1 eV on Np)", "starting_structure": "a calculated one from the Alexandria database"}, "ground_state": {"method": "r²SCAN+U", "program": "dft", "energy_above_hull_meV_per_atom": 22, "magnetic_order": "ferromagnetic", "kind_of_order_is_decided_in_this_method": false}, "notes_on_the_results": {"notes": ["At Np the calculation gives a quadrupole coupling eQVzz of −30.11 mm/s, from Vzz = −15.4 at 32° to its shortest bond (to F) and η = 0.46, with Vzz in 10²¹ V/m².", "No quadrupole coupling is given as a value, since the f shell may be partly filled, and this calculation can't be relied on for which of its orbitals are filled.", "No hyperfine field is given, since at Np it usually comes mostly from the 5f electrons' orbital moment, which needs spin–orbit coupling.", "The remaining notes are on the crystal's structure and ground state.", "The crystal's relaxation moved far from the starting structure.", "The crystal's relaxation began in space group C2/m with 19 atoms in the primitive cell, and didn't keep that symmetry.", "The magnetic order is undecided, since the lowest states are too close to rank with confidence.", "The electrons with a U may settle in several states, and this is the lowest that a search found in this cell. An order of f orbitals can distort a crystal far more here than it really does.", "The crystal comes out as a metal with its U, which suits insulators: a U favours moments, and an order of charges or orbitals that would open a gap can be missed."]}, "run_times": {"this_property": ["r²SCAN single point, 2 runs (19 atoms, spin-polarised): 58 s (3×3×3 k-mesh) and 71 s (216 k-points) on 16 vCPUs.", "r²SCAN single point with electric field gradients (19 atoms, 504 k-points, spin-polarised, 800 eV cutoff): 16 min on 32 vCPUs (Intel Xeon).", "r²SCAN single point with electric field gradients (19 atoms, 216 k-points, spin-polarised, 800 eV cutoff): 4.4 min on 16 vCPUs (AMD EPYC).", "Together these used 10 vCPU-hours."]}}